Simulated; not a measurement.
{"formula": "Hf4GeN2", "space_group": "Cmcm", "property": "relaxed structure and formation energy", "method": {"name": "r²SCAN", "program": "dft", "known_error": "On compounds other than oxides and halides in our tests, it missed measured formation enthalpies by 0.06 eV per atom and volumes by 1.6% on average. Its competing phases and elements may have used any of our builds. Put on one zero, their energies agreed within 0.13 meV per atom in nine of ten, but about one magnetic run in fifty ended in another state."}, "notes": ["A learned potential took the relaxation's first steps, and DFT finished it. No distortion of lower symmetry was looked for, except any that an order of spins or orbitals brings, so the crystal may be unstable against one.", "The values with spin–orbit coupling rest on a further run, with no atom moved. All the others leave it out.", "The hull is built from a list of measured and predicted phases of these elements, in the same method. Most of those were relaxed by a learned potential and then loosely by DFT, which in a few left the potential's cell as it was.", "In our tests the cohesive energies of 22 transition metals missed by 0.4 eV per atom on average, and a compound carries its elements' errors in proportion.", "The states at the Fermi level are averaged over about 0.1 eV.", "A label such as Hf1 counts that element's sites, in the structure's order.", "The formation energy is relative to hcp Hf, diamond Ge and N₂ molecules.", "Our list of phases has no other structure of this formula, so none was compared."], "structure": {"cell": {"a": 3.399, "b": 10.841, "c": 11.316}, "sites": [["Hf", "4a", 0, 0, 0], ["Hf", "4c", 0, 0.4216, 0.25], ["Hf", "8f", 0, 0.267, 0.6079], ["Ge", "4c", 0, 0.1069, 0.25], ["N", "8f", 0, 0.3656, 0.0627]], "relaxed_in": "r²SCAN", "before_relaxation": {"source": "a guess, made by putting other elements into a known structure and scaling its cell", "space_group": "Cmcm", "cell": {"a": 3.406, "b": 10.935, "c": 11.415}, "sites": [["Hf", "4a", 0, 0, 0], ["Hf", "4c", 0, 0.4162, 0.25], ["Hf", "8f", 0, 0.2589, 0.6036], ["Ge", "4c", 0, 0.1102, 0.25], ["N", "8f", 0, 0.3663, 0.0613]]}}, "values": {"formation_energy_eV_per_atom": -1.327, "energy_above_hull_meV_per_atom": 90, "cohesive_energy_eV_per_atom": 6.88, "band_gap_eV": 0.0, "states_at_fermi_level_per_eV_per_atom": 0.37, "unenhanced_sommerfeld_coefficient_mJ_per_K2_per_mol_of_atoms": 0.88, "density_g_per_cm3": 12.98, "volume_Å3_per_atom": 14.89, "magnetic_order": "none", "formation_energy_with_spin_orbit_eV_per_atom": -1.329, "band_gap_with_spin_orbit_eV": 0.0, "states_at_fermi_level_with_spin_orbit_per_eV_per_atom": 0.37, "dimensions_of_bonding": 3, "is_polar": false, "nearest_neighbours_Å": {"Hf–N": 2.2, "Hf–Ge": 2.63}, "neighbours": {"Hf1": "4 N at 2.35 Å, 2 Ge at 3.06 Å and 12 Hf at 3.14 to 3.41 Å", "Hf2": "2 N at 2.20 Å (148° apart), 2 Ge at 2.63 Å and 10 Hf (4 at 3.11, 2 at 3.40 and 4 at 3.41 Å)", "Hf3": "3 N (1 at 2.21 and 2 at 2.28 Å), 2 Ge at 2.71 Å and 10 Hf at 3.00 to 3.40 Å", "Ge": "8 Hf (2 at 2.63, 4 at 2.71 and 2 at 3.06 Å)", "N": "6 Hf at 2.20 to 2.35 Å [NHf₆ octahedron, angles 84 to 97°]"}, "shortest_distances_of_other_pairs_Å": {"Ge–Ge": 3.4}, "lowest_mixture_of_other_formulas": [{"formula": "Hf3GeN", "space_group": "Cmcm", "share_of_atoms": 0.714, "formation_energy_eV_per_atom": -1.216, "structure_is_from": "Alexandria"}, {"formula": "HfN", "space_group": "P6_3/mmc", "share_of_atoms": 0.286, "formation_energy_eV_per_atom": -1.918, "structure_is_from": "OQMD"}], "energy_above_that_mixture_meV_per_atom": 90}, "notes_on_the_results": {"notes": ["Through its 4 N, Hf1 shares edges with 4 Hf, and corners with 12 Hf (Hf–N–Hf 92 to 175°). Through its 2 N, Hf2 shares corners with 10 Hf (Hf–N–Hf 88 to 167°). Through its 3 N, Hf3 shares edges with 3 Hf, and corners with 9 Hf (Hf–N–Hf 88 to 175°). That count leaves out Ge.", "The HfN in the mixture lies 39 meV per atom below a measured form, which is in space group Fm-3m (COD 1539063).", "No lower state came from starting with parallel spins."]}, "run_times": {"relaxation_and_ground_state": ["The learned potential PET-MAD, first guess at the structure, which DFT may not use (14 atoms): 16 s on 4 vCPUs (AMD EPYC).", "r²SCAN single point, 2 runs (14 atoms): 22 s (192 k-points, light settings) and 25 s (48 k-points, spin-polarised) on 4 vCPUs (AMD EPYC).", "r²SCAN single point, 3 runs (14 atoms): from 12 s to 17 s (both of those: 192 k-points, spin-polarised, light settings) on 16 vCPUs (AMD EPYC), summing to 45 s.", "r²SCAN relaxation (14 atoms, 192 k-points, 5 steps): 14 s on 16 vCPUs (AMD EPYC).", "r²SCAN single point with band energies (14 atoms, 216 k-points, bands at 206 k-points): 23 s on 16 vCPUs (AMD EPYC).", "r²SCAN single point with density of states (14 atoms, 96 k-points, 768-point k-mesh for the density of states): 18 s on 16 vCPUs (AMD EPYC).", "r²SCAN+SOC single point with density of states (14 atoms, 96 k-points, 768-point k-mesh for the density of states): 62 s on 16 vCPUs (AMD EPYC).", "Together these used 47 vCPU-minutes."]}}